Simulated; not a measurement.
{"formula": "MgZr2In", "space_group": "I4/mmm", "property": "magnetic ground state among collinear orders", "method": {"name": "r²SCAN", "program": "dft", "known_error": "On metals with no moment on V to Ni or in an f shell in our tests, it told rightly whether a magnet has a net moment or is an antiferromagnet in 4 of 7, gave moments to 7 of 18 that have no magnetic order, and made weak magnets' moments several times too large. Its competing phases and elements may have used any of our builds. Put on one zero, their energies agreed within 0.13 meV per atom in nine of ten, but about one magnetic run in fifty ended in another state."}, "notes": ["The moments are spins alone, and a site's is that within a sphere whose radius is about 0.4 of its atom's shortest bond."], "caution": "Some of these results are doubtful; see the notes after them.", "values": {"magnetic_order": "antiferromagnetic", "kind_of_order_is_decided_in_this_method": true, "net_moment_μB_per_formula_unit": 0.0, "site_moments_μB": {"Zr": [0.26, -0.26]}, "list_of_orders": [{"order": "the ground state's order (spins opposed in half of the Zr–Zr pairs at 3.13 Å)", "energy_meV_per_magnetic_atom": -4.5}, {"order": "parallel spins", "energy_meV_per_magnetic_atom": -4.5}, {"order": "no moments", "energy_meV_per_magnetic_atom": 0}]}, "structure": {"cell": {"a": 4.424, "c": 8.936}, "sites": [["Mg", "2a", 0, 0, 0], ["Zr", "4d", 0, 0.5, 0.25], ["In", "2b", 0, 0, 0.5]], "relaxed_in": "r²SCAN", "starting_structure": "a calculated one from the Alexandria database"}, "ground_state": {"method": "r²SCAN", "program": "dft", "energy_above_hull_meV_per_atom": 43}, "notes_on_the_results": {"notes": ["By their coarse meshes of k-points, the list's energies can be several meV off.", "Spins are opposed in half of the Zr–Zr pairs at 3.13 Å and in half at 4.42 Å. The spins form (101) layers 2.0 Å apart, two up and two down. DFT often gives a metal weak moments that the real one lacks, so this one's may not be real.", "This is the lowest state found from nine collinear starts. The list's distances and energies, per Zr, are from rougher runs with fewer k-points, on the structure relaxed from parallel spins. With the two compared states relaxed and with the full k-points, this state lies 4.2 meV per Zr below parallel spins."]}}